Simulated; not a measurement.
{"formula": "Ni8GeAs2", "space_group": "C2/m", "property": "relaxed structure and formation energy", "method": {"name": "r²SCAN", "program": "dft", "known_error": "On alloys and other crystals with few anions or none in our tests, it missed measured formation enthalpies by 0.05 eV per atom and volumes by 1.5% on average. Its competing phases and elements may have used any of our builds. Put on one zero, their energies agreed within 0.13 meV per atom in nine of ten, but about one magnetic run in fifty ended in another state."}, "notes": ["A learned potential took the relaxation's first steps, and DFT finished it. No distortion of lower symmetry was looked for, except any that an order of spins or orbitals brings, so the crystal may be unstable against one.", "The hull is built from a list of measured and predicted phases of these elements, in the same method. Most of those were relaxed by a learned potential and then loosely by DFT, which in a few left the potential's cell as it was.", "In our tests the cohesive energies of 22 transition metals missed by 0.4 eV per atom on average, and a compound carries its elements' errors in proportion.", "The states at the Fermi level are averaged over about 0.1 eV.", "A label such as Ni1 counts that element's sites, in the structure's order.", "The formation energy is relative to ferromagnetic fcc Ni, diamond Ge and black As (not its usual form).", "Our list of phases has no other structure of this formula, so none was compared."], "values": {"formation_energy_eV_per_atom": -0.189, "energy_above_hull_meV_per_atom": 39, "cohesive_energy_eV_per_atom": 4.45, "band_gap_eV": 0.0, "states_at_fermi_level_per_eV_per_atom": 0.57, "unenhanced_sommerfeld_coefficient_mJ_per_K2_per_mol_of_atoms": 1.34, "density_g_per_cm3": 9.02, "volume_Å3_per_atom": 11.59, "magnetic_order": "none", "dimensions_of_bonding": 3, "is_polar": false, "nearest_neighbours_Å": {"Ni–As": 2.28, "Ni–Ge": 2.41}, "neighbours": {"Ni1": "2 As at 2.32 Å, 1 Ge at 2.41 Å and 9 Ni at 2.44 to 2.92 Å", "Ni2": "3 As (1 at 2.28 and 2 at 2.44 Å), 1 Ge at 2.42 Å and 8 Ni at 2.53 to 2.65 Å", "Ni3": "3 As (1 at 2.33 and 2 at 2.53 Å), 8 Ni at 2.60 to 2.92 Å and 2 Ge at 2.83 Å", "Ni4": "1 As at 2.30 Å, 2 Ge at 2.41 Å and 9 Ni at 2.44 to 2.86 Å [1 more As at 2.98 Å]", "Ge": "12 Ni (6 at 2.41, 2 at 2.42 and 4 at 2.83 Å) [distorted cuboctahedron]", "As": "9 Ni at 2.28 to 2.53 Å"}, "shortest_distances_of_other_pairs_Å": {"Ge–Ge": 3.7}, "lowest_mixture_of_other_formulas": [{"formula": "Ni12As5", "space_group": "I4/m", "share_of_atoms": 0.618, "formation_energy_eV_per_atom": -0.224, "structure_is_by_analogy": true}, {"formula": "Ni3Ge", "space_group": "Pm-3m", "share_of_atoms": 0.364, "formation_energy_eV_per_atom": -0.244, "structure_is_from": "the Materials Project"}, {"formula": "Ni", "share_of_atoms": 0.018}], "energy_above_that_mixture_meV_per_atom": 39}, "structure": {"cell": {"a": 13.054, "b": 3.701, "c": 5.728, "beta": 112.93}, "sites": [["Ni", "4i", 0.0891, 0, 0.4553], ["Ni", "4i", 0.1724, 0, 0.9344], ["Ni", "4i", 0.3288, 0, 0.7464], ["Ni", "4i", 0.469, 0, 0.2347], ["Ge", "2a", 0, 0, 0], ["As", "4i", 0.3123, 0, 0.3265]], "relaxed_in": "r²SCAN", "before_relaxation": {"source": "a calculated one from the Alexandria database", "space_group": "C2/m", "cell": {"a": 13.139, "b": 3.753, "c": 5.791, "beta": 112.67}, "sites": [["Ni", "4i", 0.0907, 0, 0.4556], ["Ni", "4i", 0.1724, 0, 0.9343], ["Ni", "4i", 0.327, 0, 0.7462], ["Ni", "4i", 0.4695, 0, 0.2327], ["Ge", "2a", 0, 0, 0], ["As", "4i", 0.312, 0, 0.327]]}}, "notes_on_the_results": {"notes": ["Through its 2 As, Ni1 shares edges with 2 Ni, and corners with 12 Ni (Ni–As–Ni 69 to 153°). Through their 3 As, Ni2 and Ni3 each share edges with 4 Ni, and corners with 16 Ni (Ni–As–Ni 64 to 153°). Through its 1 As, Ni4 shares corners with 8 Ni (Ni–As–Ni 64 to 128°). That count leaves out Ge.", "The relaxed crystal is itself among the listed phases, one from Alexandria.", "No lower state came from starting with parallel or opposed spins."]}, "run_times": {"relaxation_and_ground_state": ["The learned potential PET-OMat, first guess at the structure, which DFT may not use (11 atoms): 10 s on 4 vCPUs (Intel Xeon).", "r²SCAN single point, 2 runs (11 atoms): 13 s (240 k-points, light settings) and 20 s (72 k-points, spin-polarised) on 4 vCPUs (AMD EPYC).", "r²SCAN single point, 10 runs (11 atoms): from 9 s to 15 s (both of those: 240 k-points, spin-polarised, light settings) on 16 vCPUs (AMD EPYC), summing to 1.9 min.", "r²SCAN relaxation (11 atoms, 320 k-points, 6 steps): 14 s on 16 vCPUs (AMD EPYC).", "r²SCAN single point with band energies (11 atoms, 384 k-points, bands at 483 k-points): 21 s on 16 vCPUs (AMD EPYC).", "Together these used 42 vCPU-minutes."]}}